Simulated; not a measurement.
{"series": "Loss of F from ZrFₙCp₄₋ₙ as a radical, in the gas", "what_changes": "the number of F ligands, n", "about": "These values are gathered from the members' own records, and the series may have further members that aren't given here. A pair of members is compared in the methods that have both. The methods disagree on it if two put it in opposite orders, each by more than any stated margin, and it's otherwise too close to tell if one is within that margin. Signs are counted likewise. A percentage is null where the mean size is within the margin. Agreement between methods doesn't show that they're right.", "quantities": [{"quantity": "the reaction's enthalpy at 298 K, in kJ/mol", "methods_and_checks": ["Single points, in Gaussian bases, on PBE0-D3(BJ) structures, with shared vibrational and spin–orbit terms. CCSD(T) is in a triple-zeta basis, with MP2's correction to quadruple zeta. A member may never have been made. The check that follows covers only the members that are marked as within it. On 30 measured transition metals' bond enthalpies (nearly all to F, Cl or methyl, and none of them to Zr or Hf), ωB97M-V is off by a mean of 18 kJ/mol (4.8%), and passes the marks that were set beforehand."], "members": [{"member": "ZrCp2F2", "ωB97M-V": 578.2, "PBE0-D3(BJ)": 561.6, "r²SCAN-D4": 580.5, "ωB97M(2)": 576.7, "CCSD(T)": 574.9}, {"member": "ZrCpF3", "ωB97M-V": 625.2, "PBE0-D3(BJ)": 610.4, "r²SCAN-D4": 626.0, "ωB97M(2)": 623.2, "CCSD(T)": 622.7}, {"member": "ZrF4", "ωB97M-V": 651.7, "PBE0-D3(BJ)": 638.2, "r²SCAN-D4": 650.7, "ωB97M(2)": 648.6, "CCSD(T)": 650.5}], "agreement": {"margin": 4.0, "all methods": {"on_each_member's_sign": {"agree": 3, "disagree": 0}, "on_each_pair's_order": {"agree": 3, "disagree": 0}}, "PBE0-D3(BJ) against ωB97M-V": {"on_each_member's_sign": {"agree": 3, "disagree": 0}, "on_each_pair's_order": {"agree": 3, "disagree": 0}, "mean_difference": -15.0, "mean_absolute_difference_as_percent_of_the_mean_size": 2.4, "mean_absolute_difference_in_changes_between_members_as_percent_of_their_mean_size": 4.2}, "r²SCAN-D4 against ωB97M-V": {"on_each_member's_sign": {"agree": 3, "disagree": 0}, "on_each_pair's_order": {"agree": 3, "disagree": 0}, "mean_difference": 0.7, "mean_absolute_difference_as_percent_of_the_mean_size": 0.2, "mean_absolute_difference_in_changes_between_members_as_percent_of_their_mean_size": 4.5}, "ωB97M(2) against ωB97M-V": {"on_each_member's_sign": {"agree": 3, "disagree": 0}, "on_each_pair's_order": {"agree": 3, "disagree": 0}, "mean_difference": -2.2, "mean_absolute_difference_as_percent_of_the_mean_size": 0.4, "mean_absolute_difference_in_changes_between_members_as_percent_of_their_mean_size": 2.2}, "CCSD(T) against ωB97M-V": {"on_each_member's_sign": {"agree": 3, "disagree": 0}, "on_each_pair's_order": {"agree": 3, "disagree": 0}, "mean_difference": -2.33, "mean_absolute_difference_as_percent_of_the_mean_size": 0.4, "mean_absolute_difference_in_changes_between_members_as_percent_of_their_mean_size": 2.9}}}, {"quantity": "the length of the bond that breaks, in Å", "methods_and_checks": ["Relaxed in PBE0-D3(BJ), in the DFT code. On 33 measured gas-phase bond lengths, PBE0-D3(BJ) is off by a mean of 0.009 Å (0.5%), and passes the marks that were set beforehand."], "members": [{"member": "ZrCp2F2", "PBE0-D3(BJ)": 1.937}, {"member": "ZrCpF3", "PBE0-D3(BJ)": 1.911}, {"member": "ZrF4", "PBE0-D3(BJ)": 1.891}]}]}